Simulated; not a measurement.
{"formula": "ScNb3S6", "space_group": "P6_322", "property": "electric field gradients and quadrupole couplings", "method": {"name": "r²SCAN", "program": "dft", "known_error": "In our tests on 74 crystals, 83 quadrupole couplings of various elements lay typically 10% from the measured ones, and within 25% four times in five, though small ones can be far off."}, "notes": ["The gradients are for atoms at rest. Vzz is the tensor's principal value of largest size. A coupling is the size of eQVzz/h, for the isotope's tabulated quadrupole moment Q (Stone, IAEA, INDC(NDS)-0833, 2021). A site's number counts its element's sites in the structure's order."], "caution": "The crystal's structure or ground state is in some doubt; see the notes after the results.", "values": {"sites": {"Sc": {"Vzz_1e21_V_per_m2": -3.5, "asymmetry": 0.0, "isotope": "45Sc", "quadrupole_coupling_size_MHz": 18.6, "highest_NQR_line_MHz": 3.99}, "Nb1": {"Vzz_1e21_V_per_m2": -3.38, "asymmetry": 0.0, "Vzz_axis": "along c", "isotope": "93Nb", "quadrupole_coupling_size_MHz": 26.1, "highest_NQR_line_MHz": 4.36}, "Nb2": {"Vzz_1e21_V_per_m2": -3.94, "asymmetry": 0.0, "Vzz_axis": "along c", "isotope": "93Nb", "quadrupole_coupling_size_MHz": 30.5, "highest_NQR_line_MHz": 5.09}, "S": {"Vzz_1e21_V_per_m2": 2.06, "asymmetry": 0.71, "isotope": "33S", "quadrupole_coupling_size_MHz": 3.46, "highest_NQR_line_MHz": 1.87}}}, "structure": {"cell": {"a": 5.809, "c": 12.968}, "sites": [["Sc", "2c", "1/3", "2/3", 0.25], ["Nb", "2a", 0, 0, 0], ["Nb", "4f", "1/3", "2/3", 0.5012], ["S", "12i", -0.0003, 0.3317, 0.1212]], "relaxed_in": "r²SCAN", "starting_structure": "a guess, made by putting other elements into another crystal's structure, and relaxing or resizing it with learned potentials"}, "ground_state": {"method": "r²SCAN", "program": "dft", "energy_above_hull_meV_per_atom": 0, "magnetic_order": "none"}, "notes_on_the_results": {"notes": ["By Löwdin's projections, Nb1's d orbitals hold 4.20 electrons, and dxy + dx²−y² − (dxz + dyz)/2 − dz² is +0.04, with z along the axis of Vzz; Nb2's d orbitals hold 4.20 electrons, and dxy + dx²−y² − (dxz + dyz)/2 − dz² is +0.01, with z along the axis of Vzz. These counts move charge from anions to cations, so they compare only between sites with like neighbours, and to about 0.03 electron. A positive imbalance makes Vzz more positive, but uneven p orbitals, which aren't counted, often outweigh it.", "The remaining notes are on the crystal's structure and ground state.", "In r²SCAN, a gap as narrow as this crystal's is often half the real one, or less."]}, "run_times": {"this_property": ["r²SCAN single point with electric field gradients (20 atoms, 147 k-points): 17 s on 4 vCPUs (AMD EPYC).", "r²SCAN single point (20 atoms, 147 k-points): 30 s on 4 vCPUs (AMD EPYC).", "Together these used 3.1 vCPU-minutes."]}}